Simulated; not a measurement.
{"formula": "YMoB4", "space_group": "Pbam", "property": "point defect", "of": {"defect": "B vacancy", "site": ["B", "4h", 0.2141, 0.8142, 0.5]}, "method": {"name": "DD-RSH-CAM supercell at one k-point, with the atoms held where r²SCAN left them after a search in PBEsol, and corrected for its size", "program": "VASP 6.6.1, with our DFT code for the band gap and the permittivities, our DFT code for the step to the valence-band top, and pydefect 0.10.1 for the correction", "known_error": "This sort of defect wasn't checked systematically, but donors' levels deeper than 0.1 eV were 0.4 eV from measured ones on average, and anion vacancies' 0.2 eV. Any check of this hybrid's levels against measurement, here or in the notes, used r²SCAN's step from the supercell's highest filled level to the valence-band top. None was repeated with the hybrid's own step, which is used here. That step is calculated in our DFT code, and is taken to be the same in VASP."}, "notes": ["Those differ slightly, which adds to the error of any difference between the runs, and can by itself fail a check.", "The remaining notes are on the crystal's structure and ground state.", "In an intermetallic compound, boride, carbide or silicide of a transition metal, the gap in r²SCAN can be too wide as well as too narrow."], "structure": {"cell": {"a": 6.024, "b": 11.638, "c": 3.623}, "sites": [["Y", "4g", 0.1272, 0.1496, 0], ["Mo", "4g", 0.1285, 0.417, 0], ["B", "4h", 0.0241, 0.6933, 0.5], ["B", "4h", 0.1138, 0.5473, 0.5], ["B", "4h", 0.1339, 0.9682, 0.5], ["B", "4h", 0.2141, 0.8142, 0.5]], "relaxed_in": "r²SCAN", "starting_structure": "a measured one from the Crystallography Open Database"}, "values": {"host_band_gap_eV": 0.39, "stable_charges": [1, 0], "transition_levels": [{"charges": "+1/0", "above_valence_band_eV": 0.14, "below_conduction_band_eV": 0.25}]}, "ground_state": {"method": "r²SCAN", "program": "our DFT code", "energy_above_hull_meV_per_atom": 0, "magnetic_order": "none"}, "notes_on_the_results": {"notes": ["Charges from +3 to −1 were calculated, in a supercell of 96 atoms whose images lie 9.4 Å apart. There, at one mean-value k-point, away from Γ, VASP relaxed 15 defect structures with PBEsol, and then, with r²SCAN, the best at each charge that the defect held. A relaxation stops, often at its first step in the second functional, once it is predicted to gain under 4 meV more in the first or 8 meV in the second, and that gain is counted. One that runs out of steps may have up to 50 meV left. The size correction (after Kumagai and Oba) uses a static permittivity of 29 to 34 by axis, from our DFT code's perturbation theory with r²SCAN. That functional gives this crystal a direct gap of only 0.46 eV, so the permittivity is a rough one, from a coarse k-mesh that avoids the points of high symmetry. Of three sites it is on the one that is lowest at a charge of +1, by 0.66 and 0.84 eV in PBEsol. Its other charges were started only there, and on another site its levels may differ. Of the four sites that B has, only three were calculated.", "VASP then ran DD-RSH-CAM on two of the defect's structures and on the perfect cell, with the atoms held. Those are the states that were stable in r²SCAN or might become so, and the hybrid hasn't tested any other charge. The valence-band top is the perfect cell's highest level, moved by DD-RSH-CAM's own step from its k-point to the true top, and the gap of 0.4 eV is DD-RSH-CAM's by our DFT code. The step from the perfect cell's highest filled level to the valence-band top is 0.46 eV, by two DD-RSH-CAM runs in our DFT code on r²SCAN's structures: the perfect supercell at its one k-point, and the crystal's own cell on a k-mesh. Having only one k-point shifts that level, usually downwards through the exact exchange, and counting the step from it cancels that error. DD-RSH-CAM's share of exact exchange falls from 100% at short range to 3% at long range, which is the inverse of the crystal's electronic permittivity, and is half way between at 0.3 Å. Where a band edge is made of d levels whose shell isn't full, DD-RSH-CAM's gap can be far too wide: by 1 to 3 eV in the monoxides from MnO to NiO (Liu et al., 2020, J. Phys.: Condens. Matter 32, 015502). In our tests it is 0.7 eV too wide in TiO₂, whose shell is empty, and in LiCoO₂, whose cobalt has no moment, it is 6.5 eV where HSE06 gives 4.2.", "As the Fermi level rises through the gap, the defect's charge goes from +1 to 0. (+1/0) lies 0.14 eV above the valence-band top and 0.25 eV below the conduction-band bottom. No negative state was found to be stable in the gap.", "Counting from the valence-band top, the study from r²SCAN's energies, in HSE06's gap of 0.5 eV, has (+1/0) at 0.29 eV. That puts (+1/0) 0.24 eV below HSE06's conduction-band bottom.", "At a charge of +1, its 3 nearest B (at first 1.81 to 1.87 Å away) move about 0.2 Å outwards. At a charge of 0, with one unpaired electron, its 3 nearest B (at first 1.81 to 1.87 Å away) move about 0.2 Å outwards."]}, "run_times": {"this_property": ["Our DFT code, r²SCAN DFPT permittivity and Born charges with their ground state (24 atoms, 162 k-points, 750-point k-mesh for the density and further k-points of its own for the field's response): 2.0 min on 16 vCPUs (AMD EPYC).", "Our DFT code, RPA@r²SCAN dielectric matrix at one q-point with its ground state (24 atoms, 4 k-points, 1,060 empty bands, 150 eV screening cutoff): 42 s on 16 vCPUs (Intel Xeon).", "Our DFT code, DD-RSH-CAM single point (24 atoms, 64 k-points): 3.0 min on 16 vCPUs (Intel Xeon).", "Our DFT code, DD-RSH-CAM's screened stand-in single point with band energies (24 atoms, 64 k-points, bands at 6 k-points): 4.4 min on 16 vCPUs (Intel Xeon).", "Our DFT code, r²SCAN single point (24 atoms, 32 k-points): 6 s on 4 vCPUs (AMD EPYC 9R45).", "Our DFT code, HSE06 single point with band energies (24 atoms, 64 k-points, bands at 6 k-points): 3.3 min on 16 vCPUs (Intel Xeon).", "Our DFT code, r²SCAN single point with band energies (24 atoms, 72 k-points, bands at 4 k-points): 10 s on 4 vCPUs (AMD EPYC).", "Our DFT code, r²SCAN DFPT permittivity and Born charges with their ground state (24 atoms, 30 k-points): 3.0 min on 16 vCPUs (Intel Xeon).", "Our DFT code, r²SCAN DFPT Γ-point phonons with their ground state (24 atoms, 30 k-points): 32 min on 16 vCPUs (Intel Xeon).", "pydefect, finite-size charge corrections, 16 runs: 2 to 4 s each on 4 vCPUs, summing to 43 s.", "Our DFT code, DD-RSH-CAM single point of the perfect supercell for the step to the valence-band top (96 atoms, 1 k-point): 10 s on 16 vCPUs (Intel Xeon).", "Our DFT code, DD-RSH-CAM single point with band edges for the step to the valence-band top (24 atoms, 84 k-points): 13 s on 16 vCPUs (Intel Xeon).", "Its runs, timed or not, include those on the perfect crystal, and the semilocal search for the defect's structures."]}}